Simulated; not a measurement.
{"material": "amorphous DyLaO₃ on GaN", "family": "amorphous insulators on GaN and silicon carbide", "design": {"channel": "GaN", "host": "La", "guest": "Dy", "share": 0.5, "nitrogen": 0}, "what": "one periodic stack of amorphous DyLaO₃ and GaN(0001), with two interfaces", "formula": "Dy20Ga120La20H18N120O69", "method": "Quenched from the melt with the learned potential PET-MAD, and partly relaxed in r²SCAN (our DFT code) with the channel's inner planes held. The barriers use this stack's line-up, HSE06 edges for the channel, and dielectric-dependent PBE0 edges for the vibrating glass. The channel is two mirrored halves, whose backs are capped with hydrogen and face each other across a gap.", "check_against_measurements": {"summary": "Barriers for holes were compared with 18 photoemission values from three groups, mostly of simple oxides on GaN. A change of insulator within one group's values was 0.63 eV off, against 1.03 eV for predicting no change, but among the metal oxides alone it was hardly better than predicting no change. Barriers for electrons failed the same check (1.6 eV off, no better than no change), and oxynitrides, the interface's own dipole and the other properties are unchecked.", "properties": {"barrier for holes": {"bar": "missed, with an error in a change of 0.63 eV, where 0.5 was allowed and predicting no change gives 1.03", "least_change_taken_as_resolved": "0.65 eV"}}, "failed": {"barrier for electrons": "an error in a change of 1.63 eV, against a bar of 0.50 and 1.60 for predicting no change"}}, "known_limit": "Against 12 measured cases on GaN and SiC, ten of this method's conduction edges were within about 0.8 eV, as often high as low. MgO's was about 3 eV too low, and that of an oxide of Al and Ti 1.5 eV too high. So a change in the barrier for electrons between insulators was no better than predicting none. Where our DFT code holds a lanthanide's 4f shell in the core, it uses pslibrary's PAW files with an added f projector. That projector was set by agreement with VASP, so a repeat in VASP isn't wholly independent.", "caveats": ["The learned potential treated Dy as Y. DFT has Dy with its 4f shell in the core, so the edges leave out any 4f levels.", "By our own rule, a cell is partly crystallised if its cations' strongest Bragg peak is over half a perfect crystal's. Glassy ones have 0.15 to 0.4 of it, and some lie between.", "The hybrid's gaps of these glasses can miss those of real films by about 2 eV either way. Silica's is 9.9 eV against a measured 8.9 (Afanas'ev and Stesmans, 2000), and MgO's barriers on GaN are 2.3 eV for holes and 0.1 for electrons, against a measured 1.2 and 2.8 (Supardan and colleagues, 2019)."], "against_photoemission": "This very pair wasn't compared. In the check's La₂O₃ on GaN, the barrier for holes is 0.97 eV below one group's measured value. This design may miss by another amount.", "quench_ps": 13.8, "partly_crystallised": false, "strongest_bragg_peak_of_the_cations": 0.289, "barriers_ev": {"electrons": 1.256, "holes": 0.871}, "r2scan_gap_at_one_k_point_ev": 2.147, "largest_force_left_ev_angstrom": 0.122, "structure_from_learned_potential": {"lattice_angstrom": [[9.567, 5.524, 0.0], [-9.567, 5.524, 0.0], [0.0, 0.0, 47.324]], "sites_fractional": [["Ga", 0.0017, 0.5012, 0.5941], ["Ga", 0.1708, 0.8333, 0.5924], ["Ga", 0.0078, 0.0001, 0.5911], ["Ga", 0.1697, 0.3304, 0.5923], ["Ga", 0.333, 0.6634, 0.5909], ["Ga", 0.3379, 0.1673, 0.5964], ["Ga", 0.5054, 0.5063, 0.595], ["Ga", 0.673, 0.8377, 0.5939], ["Ga", 0.5016, 0.9952, 0.5935], ["Ga", 0.6704, 0.3349, 0.595], ["Ga", 0.836, 0.6688, 0.5951], ["Ga", 0.8393, 0.1676, 0.5826], ["N", 0.1666, 0.6644, 0.5786], ["N", 0.3395, 0.0034, 0.5801], ["N", 0.1744, 0.1673, 0.5791], ["N", 0.336, 0.4964, 0.579], ["N", 0.5037, 0.8319, 0.5794], ["N", 0.5033, 0.3349, 0.5816], ["N", 0.6726, 0.6716, 0.5799], ["N", 0.8388, 0.0001, 0.5781], ["N", 0.6692, 0.1663, 0.5798], ["N", 0.8347, 0.5008, 0.5805], ["N", 0.0019, 0.8303, 0.579], ["N", 0.0051, 0.337, 0.5786], ["Ga", 0.1665, 0.6666, 0.5378], ["Ga", 0.3337, 0.0011, 0.5387], ["Ga", 0.1688, 0.167, 0.5381], ["Ga", 0.3347, 0.4995, 0.538], ["Ga", 0.5007, 0.8332, 0.5381], ["Ga", 0.4996, 0.3335, 0.5395], ["Ga", 0.6675, 0.6668, 0.5387], ["Ga", 0.8335, 0.9968, 0.5365], ["Ga", 0.6639, 0.1669, 0.5373], ["Ga", 0.8334, 0.5006, 0.5389], ["Ga", 0.9997, 0.8315, 0.5381], ["Ga", 0.0038, 0.3372, 0.5368], ["N", 0.0, 0.5, 0.5245], ["N", 0.1667, 0.8333, 0.5245], ["N", 0.0, 0.0, 0.5245], ["N", 0.1667, 0.3333, 0.5245], ["N", 0.3333, 0.6667, 0.5245], ["N", 0.3333, 0.1667, 0.5245], ["N", 0.5, 0.5, 0.5245], ["N", 0.6667, 0.8333, 0.5245], ["N", 0.5, 0.0, 0.5245], ["N", 0.6667, 0.3333, 0.5245], ["N", 0.8333, 0.6667, 0.5245], ["N", 0.8333, 0.1667, 0.5245], ["Ga", 0.0, 0.5, 0.4831], ["Ga", 0.1667, 0.8333, 0.4831], ["Ga", 0.0, 0.0, 0.4831], ["Ga", 0.1667, 0.3333, 0.4831], ["Ga", 0.3333, 0.6667, 0.4831], ["Ga", 0.3333, 0.1667, 0.4831], ["Ga", 0.5, 0.5, 0.4831], ["Ga", 0.6667, 0.8333, 0.4831], ["Ga", 0.5, 0.0, 0.4831], ["Ga", 0.6667, 0.3333, 0.4831], ["Ga", 0.8333, 0.6667, 0.4831], ["Ga", 0.8333, 0.1667, 0.4831], ["N", 0.1667, 0.6667, 0.4696], ["N", 0.3333, 1.0, 0.4696], ["N", 0.1667, 0.1667, 0.4696], ["N", 0.3333, 0.5, 0.4696], ["N", 0.5, 0.8333, 0.4696], ["N", 0.5, 0.3333, 0.4696], ["N", 0.6667, 0.6667, 0.4696], ["N", 0.8333, 1.0, 0.4696], ["N", 0.6667, 0.1667, 0.4696], ["N", 0.8333, 0.5, 0.4696], ["N", 0.0, 0.8333, 0.4696], ["N", 1.0, 0.3333, 0.4696], ["Ga", 0.1667, 0.6667, 0.4282], ["Ga", 0.3333, 1.0, 0.4282], ["Ga", 0.1667, 0.1667, 0.4282], ["Ga", 0.3333, 0.5, 0.4282], ["Ga", 0.5, 0.8333, 0.4282], ["Ga", 0.5, 0.3333, 0.4282], ["Ga", 0.6667, 0.6667, 0.4282], ["Ga", 0.8333, 1.0, 0.4282], ["Ga", 0.6667, 0.1667, 0.4282], ["Ga", 0.8333, 0.5, 0.4282], ["Ga", 0.0, 0.8333, 0.4282], ["Ga", 1.0, 0.3333, 0.4282], ["N", 0.0, 0.5, 0.4147], ["N", 0.1667, 0.8333, 0.4147], ["N", 0.0, 0.0, 0.4147], ["N", 0.1667, 0.3333, 0.4147], ["N", 0.3333, 0.6667, 0.4147], ["N", 0.3333, 0.1667, 0.4147], ["N", 0.5, 0.5, 0.4147], ["N", 0.6667, 0.8333, 0.4147], ["N", 0.5, 0.0, 0.4147], ["N", 0.6667, 0.3333, 0.4147], ["N", 0.8333, 0.6667, 0.4147], ["N", 0.8333, 0.1667, 0.4147], ["Ga", 0.0, 0.5, 0.3734], ["Ga", 0.1667, 0.8333, 0.3734], ["Ga", 0.0, 0.0, 0.3734], ["Ga", 0.1667, 0.3333, 0.3734], ["Ga", 0.3333, 0.6667, 0.3734], ["Ga", 0.3333, 0.1667, 0.3734], ["Ga", 0.5, 0.5, 0.3734], ["Ga", 0.6667, 0.8333, 0.3734], ["Ga", 0.5, 0.0, 0.3734], ["Ga", 0.6667, 0.3333, 0.3734], ["Ga", 0.8333, 0.6667, 0.3734], ["Ga", 0.8333, 0.1667, 0.3734], ["N", 0.1667, 0.6667, 0.3598], ["N", 0.3333, 1.0, 0.3598], ["N", 0.1667, 0.1667, 0.3598], ["N", 0.3333, 0.5, 0.3598], ["N", 0.5, 0.8333, 0.3598], ["N", 0.5, 0.3333, 0.3598], ["N", 0.6667, 0.6667, 0.3598], ["N", 0.8333, 1.0, 0.3598], ["N", 0.6667, 0.1667, 0.3598], ["N", 0.8333, 0.5, 0.3598], ["N", 0.0, 0.8333, 0.3598], ["N", 1.0, 0.3333, 0.3598], ["H", 0.3333, 1.0, 0.3383], ["H", 0.1667, 0.1667, 0.3383], ["H", 0.3333, 0.5, 0.3383], ["H", 0.5, 0.8333, 0.3383], ["H", 0.6667, 0.6667, 0.3383], ["H", 0.6667, 0.1667, 0.3383], ["H", 0.8333, 0.5, 0.3383], ["H", 0.0, 0.8333, 0.3383], ["H", 1.0, 0.3333, 0.3383], ["Ga", 0.9973, 0.4988, 0.0074], ["Ga", 0.1663, 0.8315, 0.0017], ["Ga", 0.9988, 0.0075, 0.999], ["Ga", 0.1648, 0.3366, 0.9976], ["Ga", 0.3369, 0.6653, 0.0094], ["Ga", 0.3271, 0.1625, 0.0008], ["Ga", 0.5019, 0.501, 0.0001], ["Ga", 0.6698, 0.8362, 0.9975], ["Ga", 0.4947, 0.9915, 0.9982], ["Ga", 0.6536, 0.3226, 0.9983], ["Ga", 0.8367, 0.6753, 0.9959], ["Ga", 0.831, 0.1738, 0.9996], ["N", 0.1673, 0.6636, 0.0156], ["N", 0.332, 0.9973, 0.0141], ["N", 0.1643, 0.1716, 0.0135], ["N", 0.3333, 0.497, 0.0145], ["N", 0.5032, 0.8325, 0.0143], ["N", 0.4959, 0.3319, 0.0138], ["N", 0.6696, 0.669, 0.0125], ["N", 0.8315, 0.0054, 0.0128], ["N", 0.6592, 0.1612, 0.0134], ["N", 0.8285, 0.4998, 0.0106], ["N", 0.9996, 0.8377, 0.013], ["N", 0.0012, 0.3348, 0.0146], ["Ga", 0.1665, 0.6677, 0.0573], ["Ga", 0.3341, 0.0004, 0.0549], ["Ga", 0.166, 0.1668, 0.0545], ["Ga", 0.3332, 0.4965, 0.0559], ["Ga", 0.5039, 0.8366, 0.0557], ["Ga", 0.4994, 0.3328, 0.0547], ["Ga", 0.6675, 0.6677, 0.0539], ["Ga", 0.8334, 0.0006, 0.0541], ["Ga", 0.6657, 0.1659, 0.0543], ["Ga", 0.8297, 0.5002, 0.0545], ["Ga", 0.9989, 0.8342, 0.0542], ["Ga", 0.0005, 0.3312, 0.0557], ["N", 0.0, 0.5, 0.0684], ["N", 0.1667, 0.8333, 0.0684], ["N", 0.0, 0.0, 0.0684], ["N", 0.1667, 0.3333, 0.0684], ["N", 0.3333, 0.6667, 0.0684], ["N", 0.3333, 0.1667, 0.0684], ["N", 0.5, 0.5, 0.0684], ["N", 0.6667, 0.8333, 0.0684], ["N", 0.5, 0.0, 0.0684], ["N", 0.6667, 0.3333, 0.0684], ["N", 0.8333, 0.6667, 0.0684], ["N", 0.8333, 0.1667, 0.0684], ["Ga", 0.0, 0.5, 0.1098], ["Ga", 0.1667, 0.8333, 0.1098], ["Ga", 0.0, 0.0, 0.1098], ["Ga", 0.1667, 0.3333, 0.1098], ["Ga", 0.3333, 0.6667, 0.1098], ["Ga", 0.3333, 0.1667, 0.1098], ["Ga", 0.5, 0.5, 0.1098], ["Ga", 0.6667, 0.8333, 0.1098], ["Ga", 0.5, 0.0, 0.1098], ["Ga", 0.6667, 0.3333, 0.1098], ["Ga", 0.8333, 0.6667, 0.1098], ["Ga", 0.8333, 0.1667, 0.1098], ["N", 0.1667, 0.6667, 0.1233], ["N", 0.3333, 1.0, 0.1233], ["N", 0.1667, 0.1667, 0.1233], ["N", 0.3333, 0.5, 0.1233], ["N", 0.5, 0.8333, 0.1233], ["N", 0.5, 0.3333, 0.1233], ["N", 0.6667, 0.6667, 0.1233], ["N", 0.8333, 1.0, 0.1233], ["N", 0.6667, 0.1667, 0.1233], ["N", 0.8333, 0.5, 0.1233], ["N", 0.0, 0.8333, 0.1233], ["N", 1.0, 0.3333, 0.1233], ["Ga", 0.1667, 0.6667, 0.1646], ["Ga", 0.3333, 1.0, 0.1646], ["Ga", 0.1667, 0.1667, 0.1646], ["Ga", 0.3333, 0.5, 0.1646], ["Ga", 0.5, 0.8333, 0.1646], ["Ga", 0.5, 0.3333, 0.1646], ["Ga", 0.6667, 0.6667, 0.1646], ["Ga", 0.8333, 1.0, 0.1646], ["Ga", 0.6667, 0.1667, 0.1646], ["Ga", 0.8333, 0.5, 0.1646], ["Ga", 0.0, 0.8333, 0.1646], ["Ga", 1.0, 0.3333, 0.1646], ["N", 0.0, 0.5, 0.1782], ["N", 0.1667, 0.8333, 0.1782], ["N", 0.0, 0.0, 0.1782], ["N", 0.1667, 0.3333, 0.1782], ["N", 0.3333, 0.6667, 0.1782], ["N", 0.3333, 0.1667, 0.1782], ["N", 0.5, 0.5, 0.1782], ["N", 0.6667, 0.8333, 0.1782], ["N", 0.5, 0.0, 0.1782], ["N", 0.6667, 0.3333, 0.1782], ["N", 0.8333, 0.6667, 0.1782], ["N", 0.8333, 0.1667, 0.1782], ["Ga", 0.0, 0.5, 0.2195], ["Ga", 0.1667, 0.8333, 0.2195], ["Ga", 0.0, 0.0, 0.2195], ["Ga", 0.1667, 0.3333, 0.2195], ["Ga", 0.3333, 0.6667, 0.2195], ["Ga", 0.3333, 0.1667, 0.2195], ["Ga", 0.5, 0.5, 0.2195], ["Ga", 0.6667, 0.8333, 0.2195], ["Ga", 0.5, 0.0, 0.2195], ["Ga", 0.6667, 0.3333, 0.2195], ["Ga", 0.8333, 0.6667, 0.2195], ["Ga", 0.8333, 0.1667, 0.2195], ["N", 0.1667, 0.6667, 0.233], ["N", 0.3333, 1.0, 0.233], ["N", 0.1667, 0.1667, 0.233], ["N", 0.3333, 0.5, 0.233], ["N", 0.5, 0.8333, 0.233], ["N", 0.5, 0.3333, 0.233], ["N", 0.6667, 0.6667, 0.233], ["N", 0.8333, 1.0, 0.233], ["N", 0.6667, 0.1667, 0.233], ["N", 0.8333, 0.5, 0.233], ["N", 0.0, 0.8333, 0.233], ["N", 1.0, 0.3333, 0.233], ["H", 0.3333, 1.0, 0.2546], ["H", 0.1667, 0.1667, 0.2546], ["H", 0.3333, 0.5, 0.2546], ["H", 0.5, 0.8333, 0.2546], ["H", 0.6667, 0.6667, 0.2546], ["H", 0.6667, 0.1667, 0.2546], ["H", 0.8333, 0.5, 0.2546], ["H", 0.0, 0.8333, 0.2546], ["H", 1.0, 0.3333, 0.2546], ["Dy", 0.8446, 0.2368, 0.8629], ["La", 0.6483, 0.4748, 0.6639], ["O", 0.0696, 0.4087, 0.8634], ["La", 0.5538, 0.5927, 0.8211], ["O", 0.0325, 0.2212, 0.7695], ["Dy", 0.1302, 0.9325, 0.7247], ["O", 0.4922, 0.5031, 0.9617], ["O", 0.1372, 0.7729, 0.9654], ["O", 0.5844, 0.1177, 0.6849], ["Dy", 0.1489, 0.1569, 0.6576], ["O", 0.7516, 0.683, 0.8495], ["O", 0.8093, 0.6394, 0.7768], ["La", 0.2407, 0.7024, 0.9318], ["O", 0.2816, 0.4102, 0.8237], ["O", 0.6617, 0.7944, 0.7858], ["O", 0.6985, 0.8727, 0.6326], ["O", 0.207, 0.4801, 0.7305], ["O", 0.3289, 0.9411, 0.7168], ["O", 0.0838, 0.5471, 0.8028], ["O", 0.5237, 0.9969, 0.6324], ["O", 0.5037, 0.0961, 0.8676], ["La", 0.3471, 0.9794, 0.6617], ["O", 0.6795, 0.3192, 0.6338], ["O", 0.6215, 0.2911, 0.9602], ["Dy", 0.5103, 0.8562, 0.7975], ["O", 0.8485, 0.2285, 0.9627], ["La", 0.2453, 0.9564, 0.8697], ["O", 0.4517, 0.5047, 0.7682], ["O", 0.3655, 0.1999, 0.9052], ["O", 0.1824, 0.1574, 0.7093], ["Dy", 0.9616, 0.1156, 0.7229], ["La", 0.5492, 0.3408, 0.8763], ["Dy", 0.1771, 0.4902, 0.6555], ["O", 0.7799, 0.3821, 0.7641], ["Dy", 0.8214, 0.2138, 0.7749], ["O", 0.675, 0.8469, 0.9593], ["La", 0.2018, 0.2992, 0.8689], ["O", 0.33, 0.159, 0.6365], ["O", 0.1141, 0.9527, 0.7723], ["Dy", 0.8877, 0.8626, 0.7849], ["O", 0.6839, 0.7068, 0.6856], ["Dy", 0.8584, 0.5504, 0.733], ["O", 0.3044, 0.1631, 0.8431], ["Dy", 0.2088, 0.611, 0.8466], ["O", 0.9942, 0.8693, 0.8945], ["O", 0.6989, 0.8604, 0.899], ["Dy", 0.5771, 0.397, 0.7689], ["O", 0.8565, 0.5232, 0.6882], ["Dy", 0.0207, 0.6743, 0.6587], ["O", 0.4053, 0.1953, 0.7776], ["Dy", 0.2668, 0.7054, 0.7229], ["O", 0.0036, 0.4917, 0.6331], ["La", 0.5382, 0.8963, 0.8734], ["O", 0.9993, 0.0228, 0.9601], ["O", 0.7013, 0.4843, 0.9104], ["O", 0.348, 0.4734, 0.6788], ["O", 0.5929, 0.0554, 0.7757], ["Dy", 0.0586, 0.8845, 0.9399], ["La", 0.6502, 0.6627, 0.9295], ["La", 0.2143, 0.4719, 0.7796], ["La", 0.2015, 0.1626, 0.8001], ["O", 0.1845, 0.83, 0.6305], ["O", 0.3282, 0.6428, 0.629], ["Dy", 0.4462, 0.1022, 0.9366], ["La", 0.1673, 0.7883, 0.7909], ["O", 0.9948, 0.9849, 0.8228], ["La", 0.6424, 0.7173, 0.7344], ["O", 0.785, 0.1374, 0.7308], ["O", 0.8477, 0.702, 0.9573], ["O", 0.886, 0.9006, 0.737], ["La", 0.5221, 0.1511, 0.8169], ["O", 0.2561, 0.9136, 0.9178], ["O", 0.6161, 0.4812, 0.7247], ["O", 0.7219, 0.0027, 0.8443], ["O", 0.2084, 0.6789, 0.6792], ["O", 0.5334, 0.5415, 0.6329], ["O", 0.0583, 0.8798, 0.6807], ["O", 0.8415, 0.6724, 0.635], ["La", 0.5076, 0.7191, 0.66], ["O", 0.0768, 0.7113, 0.7401], ["La", 0.346, 0.3868, 0.7197], ["O", 0.4446, 0.7155, 0.8355], ["Dy", 0.8107, 0.3727, 0.9344], ["O", 0.0735, 0.715, 0.8431], ["O", 0.3921, 0.4567, 0.8973], ["La", 0.7356, 0.1599, 0.6527], ["O", 0.7887, 0.4117, 0.8619], ["O", 0.9689, 0.1329, 0.8839], ["O", 0.0144, 0.0, 0.6291], ["O", 0.3298, 0.7307, 0.771], ["Dy", 0.8632, 0.9209, 0.8621], ["Dy", 0.8626, 0.8671, 0.66], ["O", 0.2961, 0.7458, 0.8836], ["La", 0.8507, 0.501, 0.8157], ["O", 0.1417, 0.309, 0.6309], ["Dy", 0.3275, 0.334, 0.9382], ["O", 0.5072, 0.8092, 0.7162], ["O", 0.3583, 0.9106, 0.8204], ["O", 0.7465, 0.1953, 0.9066], ["O", 0.5982, 0.4021, 0.8169], ["O", 0.7825, 0.262, 0.8175], ["O", 0.9255, 0.0891, 0.6772], ["Dy", 0.5573, 0.026, 0.7267], ["O", 0.1775, 0.3697, 0.96], ["La", 0.914, 0.6293, 0.8832], ["La", 0.8368, 0.0581, 0.9315], ["O", 0.0096, 0.5667, 0.9208], ["O", 0.3091, 0.145, 0.9623], ["O", 0.4575, 0.9433, 0.961]]}, "structure_after_r2scan": {"lattice_angstrom": [[9.567, 5.524, 0.0], [-9.567, 5.524, 0.0], [0.0, 0.0, 47.324]], "sites_fractional": [["Ga", 0.9996, 0.499, 0.5944], ["Ga", 0.1683, 0.8325, 0.593], ["Ga", 0.007, 0.0003, 0.5921], ["Ga", 0.166, 0.3297, 0.5916], ["Ga", 0.3309, 0.6623, 0.5911], ["Ga", 0.3354, 0.167, 0.5964], ["Ga", 0.5022, 0.5068, 0.5949], ["Ga", 0.6728, 0.8364, 0.593], ["Ga", 0.502, 0.9956, 0.5955], ["Ga", 0.6679, 0.3363, 0.5948], ["Ga", 0.8344, 0.6686, 0.5953], ["Ga", 0.8377, 0.1668, 0.5842], ["N", 0.1649, 0.6638, 0.5789], ["N", 0.3393, 0.0026, 0.5808], ["N", 0.1726, 0.1667, 0.5789], ["N", 0.3334, 0.4962, 0.5787], ["N", 0.5025, 0.8324, 0.5798], ["N", 0.5007, 0.3354, 0.5814], ["N", 0.6711, 0.6701, 0.5795], ["N", 0.8389, 0.0007, 0.5781], ["N", 0.6674, 0.1661, 0.5805], ["N", 0.8341, 0.5011, 0.5805], ["N", 0.0008, 0.8306, 0.5792], ["N", 0.0016, 0.3362, 0.5781], ["Ga", 0.1661, 0.6665, 0.5382], ["Ga", 0.334, 0.0009, 0.5392], ["Ga", 0.1685, 0.1666, 0.5382], ["Ga", 0.3343, 0.4995, 0.5381], ["Ga", 0.5004, 0.8336, 0.5385], ["Ga", 0.499, 0.3335, 0.5396], ["Ga", 0.6676, 0.6665, 0.5387], ["Ga", 0.834, 0.9977, 0.5369], ["Ga", 0.6639, 0.1667, 0.5379], ["Ga", 0.8336, 0.501, 0.5391], ["Ga", 0.9996, 0.8317, 0.5384], ["Ga", 0.0026, 0.3366, 0.5369], ["N", 0.0, 0.5, 0.5245], ["N", 0.1667, 0.8333, 0.5245], ["N", 0.0, 0.0, 0.5245], ["N", 0.1667, 0.3333, 0.5245], ["N", 0.3333, 0.6667, 0.5245], ["N", 0.3333, 0.1667, 0.5245], ["N", 0.5, 0.5, 0.5245], ["N", 0.6667, 0.8333, 0.5245], ["N", 0.5, 0.0, 0.5245], ["N", 0.6667, 0.3333, 0.5245], ["N", 0.8333, 0.6667, 0.5245], ["N", 0.8333, 0.1667, 0.5245], ["Ga", 0.0, 0.5, 0.4831], ["Ga", 0.1667, 0.8333, 0.4831], ["Ga", 0.0, 0.0, 0.4831], ["Ga", 0.1667, 0.3333, 0.4831], ["Ga", 0.3333, 0.6667, 0.4831], ["Ga", 0.3333, 0.1667, 0.4831], ["Ga", 0.5, 0.5, 0.4831], ["Ga", 0.6667, 0.8333, 0.4831], ["Ga", 0.5, 0.0, 0.4831], ["Ga", 0.6667, 0.3333, 0.4831], ["Ga", 0.8333, 0.6667, 0.4831], ["Ga", 0.8333, 0.1667, 0.4831], ["N", 0.1667, 0.6667, 0.4696], ["N", 0.3333, 1.0, 0.4696], ["N", 0.1667, 0.1667, 0.4696], ["N", 0.3333, 0.5, 0.4696], ["N", 0.5, 0.8333, 0.4696], ["N", 0.5, 0.3333, 0.4696], ["N", 0.6667, 0.6667, 0.4696], ["N", 0.8333, 1.0, 0.4696], ["N", 0.6667, 0.1667, 0.4696], ["N", 0.8333, 0.5, 0.4696], ["N", 0.0, 0.8333, 0.4696], ["N", 1.0, 0.3333, 0.4696], ["Ga", 0.1667, 0.6667, 0.4282], ["Ga", 0.3333, 1.0, 0.4282], ["Ga", 0.1667, 0.1667, 0.4282], ["Ga", 0.3333, 0.5, 0.4282], ["Ga", 0.5, 0.8333, 0.4282], ["Ga", 0.5, 0.3333, 0.4282], ["Ga", 0.6667, 0.6667, 0.4282], ["Ga", 0.8333, 1.0, 0.4282], ["Ga", 0.6667, 0.1667, 0.4282], ["Ga", 0.8333, 0.5, 0.4282], ["Ga", 0.0, 0.8333, 0.4282], ["Ga", 1.0, 0.3333, 0.4282], ["N", 0.0, 0.5, 0.4147], ["N", 0.1667, 0.8333, 0.4147], ["N", 0.0, 0.0, 0.4147], ["N", 0.1667, 0.3333, 0.4147], ["N", 0.3333, 0.6667, 0.4147], ["N", 0.3333, 0.1667, 0.4147], ["N", 0.5, 0.5, 0.4147], ["N", 0.6667, 0.8333, 0.4147], ["N", 0.5, 0.0, 0.4147], ["N", 0.6667, 0.3333, 0.4147], ["N", 0.8333, 0.6667, 0.4147], ["N", 0.8333, 0.1667, 0.4147], ["Ga", 0.0, 0.5, 0.3734], ["Ga", 0.1667, 0.8333, 0.3734], ["Ga", 0.0, 0.0, 0.3734], ["Ga", 0.1667, 0.3333, 0.3734], ["Ga", 0.3333, 0.6667, 0.3734], ["Ga", 0.3333, 0.1667, 0.3734], ["Ga", 0.5, 0.5, 0.3734], ["Ga", 0.6667, 0.8333, 0.3734], ["Ga", 0.5, 0.0, 0.3734], ["Ga", 0.6667, 0.3333, 0.3734], ["Ga", 0.8333, 0.6667, 0.3734], ["Ga", 0.8333, 0.1667, 0.3734], ["N", 0.1667, 0.6667, 0.3598], ["N", 0.3333, 1.0, 0.3598], ["N", 0.1667, 0.1667, 0.3598], ["N", 0.3333, 0.5, 0.3598], ["N", 0.5, 0.8333, 0.3598], ["N", 0.5, 0.3333, 0.3598], ["N", 0.6667, 0.6667, 0.3598], ["N", 0.8333, 1.0, 0.3598], ["N", 0.6667, 0.1667, 0.3598], ["N", 0.8333, 0.5, 0.3598], ["N", 0.0, 0.8333, 0.3598], ["N", 1.0, 0.3333, 0.3598], ["H", 0.3333, 1.0, 0.3383], ["H", 0.1667, 0.1667, 0.3383], ["H", 0.3333, 0.5, 0.3383], ["H", 0.5, 0.8333, 0.3383], ["H", 0.6667, 0.6667, 0.3383], ["H", 0.6667, 0.1667, 0.3383], ["H", 0.8333, 0.5, 0.3383], ["H", 0.0, 0.8333, 0.3383], ["H", 1.0, 0.3333, 0.3383], ["Ga", 0.9973, 0.4997, 0.0062], ["Ga", 0.1647, 0.8325, 0.0013], ["Ga", 0.9981, 0.0082, 0.998], ["Ga", 0.1639, 0.3375, 0.9974], ["Ga", 0.3359, 0.6657, 0.0085], ["Ga", 0.3267, 0.1636, 0.0004], ["Ga", 0.5005, 0.5003, 0.9994], ["Ga", 0.6687, 0.8357, 0.9972], ["Ga", 0.4924, 0.9906, 0.9976], ["Ga", 0.6511, 0.3208, 0.998], ["Ga", 0.8352, 0.674, 0.9964], ["Ga", 0.8296, 0.1725, 0.9991], ["N", 0.1667, 0.6647, 0.0153], ["N", 0.3311, 0.998, 0.0138], ["N", 0.1634, 0.1716, 0.0131], ["N", 0.333, 0.4979, 0.0142], ["N", 0.5025, 0.8329, 0.0139], ["N", 0.495, 0.3321, 0.0136], ["N", 0.6676, 0.6683, 0.0124], ["N", 0.8311, 0.0049, 0.0125], ["N", 0.658, 0.1602, 0.0131], ["N", 0.827, 0.4982, 0.0107], ["N", 0.9983, 0.8384, 0.0129], ["N", 0.9994, 0.3347, 0.0142], ["Ga", 0.1664, 0.6676, 0.0569], ["Ga", 0.3341, 0.0006, 0.0546], ["Ga", 0.1657, 0.1668, 0.0541], ["Ga", 0.3333, 0.4969, 0.0555], ["Ga", 0.5038, 0.8366, 0.0553], ["Ga", 0.4992, 0.333, 0.0545], ["Ga", 0.667, 0.6675, 0.0537], ["Ga", 0.8334, 0.0006, 0.0538], ["Ga", 0.6653, 0.1655, 0.054], ["Ga", 0.8296, 0.4999, 0.0543], ["Ga", 0.9987, 0.8346, 0.054], ["Ga", 0.0003, 0.3314, 0.0553], ["N", 0.0, 0.5, 0.0684], ["N", 0.1667, 0.8333, 0.0684], ["N", 0.0, 0.0, 0.0684], ["N", 0.1667, 0.3333, 0.0684], ["N", 0.3333, 0.6667, 0.0684], ["N", 0.3333, 0.1667, 0.0684], ["N", 0.5, 0.5, 0.0684], ["N", 0.6667, 0.8333, 0.0684], ["N", 0.5, 0.0, 0.0684], ["N", 0.6667, 0.3333, 0.0684], ["N", 0.8333, 0.6667, 0.0684], ["N", 0.8333, 0.1667, 0.0684], ["Ga", 0.0, 0.5, 0.1098], ["Ga", 0.1667, 0.8333, 0.1098], ["Ga", 0.0, 0.0, 0.1098], ["Ga", 0.1667, 0.3333, 0.1098], ["Ga", 0.3333, 0.6667, 0.1098], ["Ga", 0.3333, 0.1667, 0.1098], ["Ga", 0.5, 0.5, 0.1098], ["Ga", 0.6667, 0.8333, 0.1098], ["Ga", 0.5, 0.0, 0.1098], ["Ga", 0.6667, 0.3333, 0.1098], ["Ga", 0.8333, 0.6667, 0.1098], ["Ga", 0.8333, 0.1667, 0.1098], ["N", 0.1667, 0.6667, 0.1233], ["N", 0.3333, 1.0, 0.1233], ["N", 0.1667, 0.1667, 0.1233], ["N", 0.3333, 0.5, 0.1233], ["N", 0.5, 0.8333, 0.1233], ["N", 0.5, 0.3333, 0.1233], ["N", 0.6667, 0.6667, 0.1233], ["N", 0.8333, 1.0, 0.1233], ["N", 0.6667, 0.1667, 0.1233], ["N", 0.8333, 0.5, 0.1233], ["N", 0.0, 0.8333, 0.1233], ["N", 1.0, 0.3333, 0.1233], ["Ga", 0.1667, 0.6667, 0.1646], ["Ga", 0.3333, 1.0, 0.1646], ["Ga", 0.1667, 0.1667, 0.1646], ["Ga", 0.3333, 0.5, 0.1646], ["Ga", 0.5, 0.8333, 0.1646], ["Ga", 0.5, 0.3333, 0.1646], ["Ga", 0.6667, 0.6667, 0.1646], ["Ga", 0.8333, 1.0, 0.1646], ["Ga", 0.6667, 0.1667, 0.1646], ["Ga", 0.8333, 0.5, 0.1646], ["Ga", 0.0, 0.8333, 0.1646], ["Ga", 1.0, 0.3333, 0.1646], ["N", 0.0, 0.5, 0.1782], ["N", 0.1667, 0.8333, 0.1782], ["N", 0.0, 0.0, 0.1782], ["N", 0.1667, 0.3333, 0.1782], ["N", 0.3333, 0.6667, 0.1782], ["N", 0.3333, 0.1667, 0.1782], ["N", 0.5, 0.5, 0.1782], ["N", 0.6667, 0.8333, 0.1782], ["N", 0.5, 0.0, 0.1782], ["N", 0.6667, 0.3333, 0.1782], ["N", 0.8333, 0.6667, 0.1782], ["N", 0.8333, 0.1667, 0.1782], ["Ga", 0.0, 0.5, 0.2195], ["Ga", 0.1667, 0.8333, 0.2195], ["Ga", 0.0, 0.0, 0.2195], ["Ga", 0.1667, 0.3333, 0.2195], ["Ga", 0.3333, 0.6667, 0.2195], ["Ga", 0.3333, 0.1667, 0.2195], ["Ga", 0.5, 0.5, 0.2195], ["Ga", 0.6667, 0.8333, 0.2195], ["Ga", 0.5, 0.0, 0.2195], ["Ga", 0.6667, 0.3333, 0.2195], ["Ga", 0.8333, 0.6667, 0.2195], ["Ga", 0.8333, 0.1667, 0.2195], ["N", 0.1667, 0.6667, 0.233], ["N", 0.3333, 1.0, 0.233], ["N", 0.1667, 0.1667, 0.233], ["N", 0.3333, 0.5, 0.233], ["N", 0.5, 0.8333, 0.233], ["N", 0.5, 0.3333, 0.233], ["N", 0.6667, 0.6667, 0.233], ["N", 0.8333, 1.0, 0.233], ["N", 0.6667, 0.1667, 0.233], ["N", 0.8333, 0.5, 0.233], ["N", 0.0, 0.8333, 0.233], ["N", 1.0, 0.3333, 0.233], ["H", 0.3333, 1.0, 0.2546], ["H", 0.1667, 0.1667, 0.2546], ["H", 0.3333, 0.5, 0.2546], ["H", 0.5, 0.8333, 0.2546], ["H", 0.6667, 0.6667, 0.2546], ["H", 0.6667, 0.1667, 0.2546], ["H", 0.8333, 0.5, 0.2546], ["H", 0.0, 0.8333, 0.2546], ["H", 1.0, 0.3333, 0.2546], ["Dy", 0.8241, 0.2306, 0.8615], ["La", 0.6284, 0.4783, 0.6646], ["O", 0.0459, 0.4052, 0.8637], ["La", 0.5323, 0.5837, 0.8174], ["O", 0.0296, 0.2296, 0.7658], ["Dy", 0.108, 0.9212, 0.726], ["O", 0.4896, 0.4971, 0.9607], ["O", 0.1301, 0.7718, 0.9653], ["O", 0.5646, 0.1388, 0.6872], ["Dy", 0.1494, 0.1725, 0.6581], ["O", 0.77, 0.7179, 0.8318], ["O", 0.7784, 0.6242, 0.7723], ["La", 0.2344, 0.6986, 0.9321], ["O", 0.2547, 0.4146, 0.8238], ["O", 0.6443, 0.7928, 0.7832], ["O", 0.7008, 0.8722, 0.6312], ["O", 0.2271, 0.4983, 0.7272], ["O", 0.3124, 0.9416, 0.7169], ["O", 0.0705, 0.5437, 0.8007], ["O", 0.5207, 0.994, 0.6348], ["O", 0.4901, 0.0941, 0.8681], ["La", 0.3329, 0.9786, 0.6625], ["O", 0.6709, 0.3277, 0.6335], ["O", 0.6124, 0.2824, 0.9603], ["Dy", 0.5106, 0.8654, 0.7994], ["O", 0.8425, 0.2204, 0.9618], ["La", 0.2374, 0.9589, 0.8686], ["O", 0.4381, 0.4938, 0.7696], ["O", 0.3455, 0.1857, 0.9047], ["O", 0.1607, 0.1386, 0.7102], ["Dy", 0.9429, 0.1034, 0.7227], ["La", 0.5339, 0.3356, 0.8764], ["Dy", 0.1768, 0.4875, 0.656], ["O", 0.7712, 0.379, 0.762], ["Dy", 0.8133, 0.2152, 0.7738], ["O", 0.6712, 0.843, 0.9588], ["La", 0.1809, 0.2919, 0.8675], ["O", 0.3228, 0.1576, 0.6361], ["O", 0.0876, 0.938, 0.7747], ["Dy", 0.8604, 0.8414, 0.7898], ["O", 0.6681, 0.7091, 0.6842], ["Dy", 0.8458, 0.5487, 0.7316], ["O", 0.2911, 0.1655, 0.842], ["Dy", 0.1967, 0.5978, 0.8441], ["O", 0.9608, 0.8415, 0.8946], ["O", 0.6813, 0.8454, 0.8967], ["Dy", 0.5678, 0.393, 0.7667], ["O", 0.8389, 0.5054, 0.6871], ["Dy", 0.0085, 0.6641, 0.6591], ["O", 0.3916, 0.1898, 0.7757], ["Dy", 0.2628, 0.7135, 0.7221], ["O", 0.9982, 0.4833, 0.6334], ["La", 0.5179, 0.8858, 0.8732], ["O", 0.9948, 0.0203, 0.959], ["O", 0.6997, 0.4821, 0.9095], ["O", 0.3041, 0.3989, 0.6756], ["O", 0.5849, 0.0596, 0.7757], ["Dy", 0.0442, 0.8739, 0.9391], ["La", 0.6528, 0.6577, 0.9289], ["La", 0.2053, 0.4759, 0.7766], ["La", 0.1827, 0.1597, 0.7979], ["O", 0.1737, 0.8248, 0.6309], ["O", 0.3241, 0.6412, 0.6292], ["Dy", 0.4346, 0.0952, 0.9356], ["La", 0.1629, 0.7871, 0.7908], ["O", 0.9796, 0.0121, 0.8224], ["La", 0.6278, 0.7169, 0.7336], ["O", 0.7709, 0.136, 0.7296], ["O", 0.8427, 0.6965, 0.9579], ["O", 0.8681, 0.8901, 0.7368], ["La", 0.5098, 0.1533, 0.8158], ["O", 0.2427, 0.9065, 0.9169], ["O", 0.5969, 0.4749, 0.7223], ["O", 0.6962, 0.9913, 0.8424], ["O", 0.205, 0.679, 0.6785], ["O", 0.5233, 0.5477, 0.6324], ["O", 0.036, 0.8556, 0.6827], ["O", 0.8366, 0.6732, 0.6349], ["La", 0.5109, 0.7507, 0.6583], ["O", 0.0656, 0.7026, 0.7399], ["La", 0.3293, 0.3651, 0.7196], ["O", 0.433, 0.7112, 0.8355], ["Dy", 0.7985, 0.3609, 0.9342], ["O", 0.0626, 0.7089, 0.8414], ["O", 0.3852, 0.4445, 0.8956], ["La", 0.7339, 0.1917, 0.6582], ["O", 0.7741, 0.4105, 0.8606], ["O", 0.9492, 0.1245, 0.8829], ["O", 0.0159, 0.0013, 0.6298], ["O", 0.3311, 0.7386, 0.7711], ["Dy", 0.8467, 0.9148, 0.8602], ["Dy", 0.8616, 0.8703, 0.6602], ["O", 0.2714, 0.727, 0.883], ["La", 0.8381, 0.5035, 0.8139], ["O", 0.1252, 0.3071, 0.6292], ["Dy", 0.3203, 0.3302, 0.9374], ["O", 0.501, 0.8242, 0.7131], ["O", 0.3502, 0.9119, 0.8218], ["O", 0.7288, 0.1855, 0.9061], ["O", 0.5852, 0.4002, 0.8154], ["O", 0.7704, 0.2614, 0.8165], ["O", 0.9181, 0.0925, 0.6767], ["Dy", 0.5418, 0.0325, 0.7276], ["O", 0.1791, 0.3759, 0.96], ["La", 0.9279, 0.6149, 0.8836], ["La", 0.8237, 0.0487, 0.93], ["O", 0.0028, 0.5519, 0.9236], ["O", 0.3078, 0.1469, 0.962], ["O", 0.4466, 0.9369, 0.9607]]}, "definitions": "The barrier for holes is the channel's valence edge less the insulator's, and that for electrons is the insulator's conduction edge less the channel's. By our own rule, the glass's valence edge passes over one filled level for every 20 anions, which in oxides usually puts it 0.2 to 0.7 eV under the highest, and with nitrogen can put it further. Its conduction edge passes over up to as many empty levels that are spread over fewer than ten atoms.", "run_times": ["r²SCAN and HSE06 on the channel's crystal in our DFT code (4 atoms): 11 s on 16 vCPUs (Intel Xeon).", "melt, quench and vibrations of the glass with PET-MAD, 6 runs (95 atoms): 1,650 to 1,878 s each on 4 vCPUs (AMD EPYC).", "r²SCAN relaxation of the glass in our DFT code, 6 runs (95 atoms): 185 to 616 s each on 16 vCPUs (AMD EPYC, Intel Xeon).", "levels of the glass in our DFT code, once with HSE06 and twice with dielectric-dependent PBE0, 6 runs (95 atoms): 263 to 731 s each on 16 vCPUs (AMD EPYC, Intel Xeon).", "melt and quench of the insulator on the channel with PET-MAD, 10 runs (277 atoms): 744 to 3,292 s each on 16 vCPUs (AMD EPYC, Intel Xeon).", "r²SCAN relaxation of the stack in our DFT code, 10 runs (367 atoms): 502 to 929 s each on 16 vCPUs (AMD EPYC, Intel Xeon)."]}